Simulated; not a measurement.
{"step": "Ir(cyclo[CCH2CH2CHCHCH2CH2CH])(MeCp)* → Ir(MeCp)* + cyclo[CCH2CH2CHCHCH2CH2CH]*", "covered_by": "O*, 8 in the cell, or 5.0 a nm²", "abbreviations": {"MeCp": "methylcyclopentadienyl, C6H7"}, "face": "Ir(111)", "about": "Part of a network of reactions for the thermal atomic layer deposition of Ir on itself. The slab was cut from the crystal at rev-vdW-DF2's lattice (a = 3.859 Å), and is 11.1 Å thick, with its lowest 67% of atoms held. In rev-vdW-DF2's tests of this slab with Cl, CO and an adatom, a finer k-mesh than the energies' moved an energy of adsorption by up to 0.02 eV (1.0%), a wider cell (where the site was the same) by 0.05 eV (2.3%), and more held layers by 0.06 eV (2.9%), where the percentages are of those energies' mean size.", "method": "Plane-wave PAW DFT in our DFT code. rev-vdW-DF2 made the structures and vibrations, from starts that learned potentials proposed, and r²SCAN+rVV10, optB88-vdW and RPBE are single points on those structures. optB88-vdW is close kin to rev-vdW-DF2, so their agreement shows little. RPBE has no dispersion, so it binds large fragments too weakly, to the slab and to each other. A star marks what is adsorbed. Energies are electronic, with no zero-point energy unless they say so. PET-MAD ran with D3 dispersion. The slab is Ir150, with its lowest 100 atoms held, in a cell of 1.61 nm² by 30 Å, with a dipole correction. Its k-mesh is 2×2 shifted for structures and 3×3 shifted for energies, which are extrapolated from a Gaussian smearing of 0.2 eV. Each energy had a search for lower electronic states. rev-vdW-DF2's also tested for a magnet, and the other methods have spin only where it found one. In a bond or a structure the slab's atoms are marked (s) and the layer's (l), and z is from the slab's highest atom under the layer alone. Atoms count as bonded within 1.22 times the sum of their covalent radii plus 0.1 Å, and hollows of different stacking aren't told apart. Wavenumbers are with the slab held still, so by the reduced mass the stretch of a bond to one of its atoms is too low, by up to about half where that atom is much the lighter. The layer is held still too, so the stretch of a heavy atom's bond to one of its light atoms can be several times too low. The layer's copies are spectators, and whatever the equation names is added to them. Every structure has that same count, which stay whole on the slab but are arranged anew, and its energy is taken against the layer alone, as its own search arranged it, which needn't be the lowest way. What is added can squeeze the spectators into the rest of a small cell, which can cost more than on a wide face at this coverage. Only a metal atom that is added, bare or in a complex, may bond to spectators, and not if one of its ligands is their like. Any other bond to one counts as another species, and so as another step. Whether such a layer would form, or last at a process's temperature, isn't tested here. Each reactant and product is at its lowest found, in a cell of its own with the whole layer.", "the_layer_alone_in_rev-vdW-DF2": {"copies_by_their_bonds": {"O to 3 Ir": 8}}, "search": "The learned potential PET-MAD began 32 scans, tried tops in 48 further arrangements of the spectators, and refined the lowest. DFT tried 2 of its lowest paths, and a lower one may exist. Moves between sites, of the spectators too, are taken to be faster than the step.", "known_errors": ["Against 15 barriers of small molecules on Ru, Rh, Ir and NiAl, derived from measurements (three are those of functionals that match molecular beams, one of them RPBE), the mean absolute error was 0.41 eV (46% of the mean size) in rev-vdW-DF2, 0.50 (55%) in r²SCAN+rVV10, 0.35 (39%) in optB88-vdW and 0.16 (18%) in RPBE. On average rev-vdW-DF2 put the 7 from the gas 0.56 eV (77%) too low, the 5 splittings on the surface 0.29 eV (31%) too low and the 3 recombinations 0.28 eV (22%) too high. In rev-vdW-DF2, 29 differences between them of over 0.2 eV (0.87 on average) were 58% off, and 86% had the right sign. So rev-vdW-DF2 missed our pass mark (0.2 eV and 25%, with differences under 50% off and 85% right in sign). RPBE met it. Trends between faces are barely tested. No measured case had a halogen, a precursor or a large ligand, or was on Mo or a silicide.", "In all 26 whole reactions that were checked against tabulated enthalpies (of metal halides, carbonyls and RuO₄), all four methods put the way from the gaseous precursor to the film too far uphill, by a mean 1.6 to 1.9 eV a molecule (47% to 57% of the mean size). Their spread doesn't show this error, and how it's shared among the steps is unknown.", "That check is of clean faces. Among spectators only two values were checked, water's binding among O on Ru and CO's barrier to burning among O on Rh (with 0.44 of a layer, against the measured 0.5), and the mean absolute error was 0.18 eV (20% of the mean size) in rev-vdW-DF2, 0.33 (37%) in r²SCAN+rVV10, 0.18 (21%) in optB88-vdW and 0.27 (30%) in RPBE. These are too few for a pass.", "A lower arrangement may exist. A fragment that is no step's reactant has seldom had such a start.", "Of 161 random states and tops on covered faces, a search twice as long from another seed found one lower by over 0.1 eV for 29 (18%), by 1.12 eV at most, and only a higher one for 25. It found one for 1 of the 2 that had none.", "In 14 random cases with no spin in the narrower cells, VASP's r²SCAN+rVV10 gave the saddles' heights over their two ends within 0.008 eV of this program's on average (1.0% of their mean size), and 0.04 eV at worst."], "outcome": "On the lowest proposed path DFT couldn't converge this step's saddle, so the barrier is only an estimate, which may be too high or too low. The top is no stationary point: DFT relaxed it with its reacting coordinates held where PET-MAD's path was highest, and with springs on any other bond within the adsorbate that was about to part. Its distances from the slab were held too, as a first relaxation slid away from that point or was otherwise unsound. ", "reaction_energy_eV": {"covered": {"rev-vdW-DF2": -0.26, "r²SCAN+rVV10": -0.24, "optB88-vdW": -0.24, "RPBE": -0.8, "range": "0.56 eV, 145% of their mean size (0.02 eV without RPBE)", "signs": "agree"}, "clean": {"rev-vdW-DF2": 0.08, "r²SCAN+rVV10": 0.06, "optB88-vdW": 0.09, "RPBE": -0.41}}, "in_rev-vdW-DF2": {"apart": {"Ir(cyclo[CCH2CH2CHCHCH2CH2CH])(MeCp)*": "Ir to 4 Ir; C to 1 Ir (×5)", "Ir(MeCp)*": "Ir to 3 Ir", "cyclo[CCH2CH2CHCHCH2CH2CH]*": "C to 2 Ir; C to 1 Ir (×3)"}, "at_the_top": {"bonds_to_the_slab_Å": {"Ir1–Ir(s)": [2.4, 2.48, 2.73], "C6–Ir(s)": [2.26], "C9–Ir(s)": [2.17], "C11–Ir(s)": [2.12], "C13–Ir(s)": [2.25], "C15–Ir(s)": [2.08, 2.17], "C16–Ir(s)": [2.11]}, "own_bonds_Å": {"C2–C6": 1.5, "Ir1–C7": 2.04, "C6–C7": 1.52, "C7–C9": 1.51, "C9–C11": 1.5, "C6–C13": 1.44, "C11–C13": 1.48, "C15–C16": 1.49, "C16–C18": 1.52, "C18–C21": 1.55, "C21–C24": 1.5, "C24–C26": 1.34, "C26–C28": 1.51, "C15–C31": 1.52, "C28–C31": 1.53}, "bader_charge_e": -0.08, "bader_charges_e": {"Ir1": 0.12, "C2": 0.04, "C6": -0.06, "C7": -0.12, "C9": -0.08, "C11": -0.09, "C13": -0.09, "C15": -0.19, "C16": -0.1, "C18": 0.04, "C21": 0.05, "C24": -0.03, "C26": -0.07, "C28": 0.03, "C31": 0.06}, "work_function_eV": {"the_layer_alone": 6.11, "with_it": 4.72}, "wavenumbers_cm-1": "25i 85 88 100 107 139 140 155 166 182 201 208 230 247 254 282 321 329 345 350 352 427 439 446 522 548 555 607 626 646 673 705 744 783 804 828 853 855 864 870 893 899 912 924 941 955 965 970 982 990 1002 1006 1009 1027 1071 1103 1111 1148 1161 1172 1192 1195 1225 1227 1245 1260 1268 1294 1301 1317 1345 1354 1360 1378 1388 1404 1415 1420 1424 1460 1632 2748 2802 2819 2897 2914 2942 2951 2959 2990 2997 2997 3008 3009 3014 3025 3036 3046 3064", "to_the_nearest_spectators_Å": ["H19–O(l) 2.24", "H20–O(l) 2.53", "H14–O(l) 2.57"]}}, "notes": ["Some of the clean face's values are from a cell of another width.", "The clean face's top is no saddle."], "doubts": ["Some of these results are doubtful; see the notes after them."], "notes_on_the_results": {"doubts": ["Ir(cyclo[CCH2CH2CHCHCH2CH2CH])(MeCp)* has a ring that lies on the surface, and holds its Ir by only one carbon, so it's well on the way to splitting.", "Ir(cyclo[CCH2CH2CHCHCH2CH2CH])(MeCp)* on the clean face has a ring that lies on the slab, and holds its Ir by only one carbon, so it's well on the way to splitting."]}, "run_times": ["a search for a fragment's layers with the learned potential PET-MAD (179 atoms): 2,130 s on 16 vCPUs (AMD EPYC).", "anneals by molecular dynamics, and relaxations with a learned potential, and not DFT (158 atoms): 141 s on one shared H100.", "relaxations with a learned potential, and not DFT (158 atoms): 1 s on one shared H100.", "rev-vdW-DF2 relaxation of a slab in our DFT code, 4 runs (158 atoms): 162 to 243 s each on 16 vCPUs (AMD EPYC).", "a run of our DFT code that needed more memory, 3 runs (158 to 191 atoms): 214 to 424 s each on 16 vCPUs (AMD EPYC).", "rev-vdW-DF2 single point on a slab in our DFT code, with a search for lower electronic states, 3 runs (158 to 191 atoms): 683 to 2,695 s each on 32 vCPUs (AMD EPYC, Intel Xeon).", "a search for a fragment's poses with the learned potential PET-MAD (183 atoms): 1,845 s on 16 vCPUs (AMD EPYC).", "a search for a step's saddles with the learned potential PET-MAD, 2 runs (183 to 191 atoms): 3,558 to 4,056 s each on 16 vCPUs (AMD EPYC).", "a search for a fragment's poses among spectators with the learned potential PET-MAD (191 atoms): 1,098 s on 16 vCPUs (Intel Xeon).", "rev-vdW-DF2 search for a saddle and its ends in our DFT code, with the learned potential PET-MAD choosing the steps (191 atoms): 6,561 s on 16 vCPUs (AMD EPYC).", "r²SCAN+rVV10 single point on a slab in our DFT code, with a search for lower electronic states, 2 runs (158 to 191 atoms): 910 to 1,259 s each on 16 vCPUs (AMD EPYC, Intel Xeon).", "optB88-vdW single point on a slab in our DFT code, with a search for lower electronic states, 2 runs (158 to 191 atoms): 325 to 364 s each on 16 vCPUs (AMD EPYC).", "RPBE single point on a slab in our DFT code, with a search for lower electronic states, 2 runs (158 to 191 atoms): 229 to 288 s each on 16 vCPUs (AMD EPYC).", "rev-vdW-DF2 single point on a slab in our DFT code, with a search for lower electronic states (158 atoms): 134 s on 16 vCPUs (AMD EPYC).", "rev-vdW-DF2 relaxation of a held top in our DFT code, with the learned potential PET-MAD choosing the steps (191 atoms): 846 s on 16 vCPUs (Intel Xeon).", "rev-vdW-DF2 force constants of an adsorbate by finite differences in our DFT code, 6 runs (191 atoms): 2,846 to 9,247 s each on 16 vCPUs (AMD EPYC, Intel Xeon)."]}